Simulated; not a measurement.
{"formula": "Sr3Mg4Pd4", "space_group": "Immm", "property": "orbital make-up of the electronic states", "method": {"name": "r²SCAN, with Löwdin's projections of the states", "program": "our DFT code", "known_error": "In our tests on 61 crystals, our DFT code and VASP agreed within 0.05 eV on a centre and 1 point on a share nine times in ten, but another choice of orbitals often changes a share by 10 to 60% of itself, and typically moves a centre by 0.1 eV, or by 0.3 for an early metal's d and 0.7 for a metal's p."}, "notes": ["Our DFT code projects the states on free atoms' orbitals, made orthogonal by Löwdin's method, and our own script averages over energy, so counts and shares are approximate.", "A shell's centre is the mean energy of the middle 80% of its filled states, over all its element's atoms, and its marks are the means around their 10% and 90% points. Its count includes its share of the bonds, so a formally empty shell has one too.", "Energies are from the Fermi level, and states are counted down to −12 eV. A shell may have gaps between its marks, so its centre is a mean and needn't be a level. Weight in a distant band can pull a mark far out, and the centre too.", "Densities of states are of both spins, and are converged to about 5%, except beside narrow peaks and in dips. Those at the Fermi level are averaged over about 0.1 eV, so beside a steep edge they take in its tail.", "The empty d shell of Sr is projected on for the shares, and not for the counts.", "The d shell of Sr is wide enough to take in part of the neighbours' states, so its weight at the Fermi level can be too high."], "caution": "Some of these results are doubtful; see the notes after them.", "values": {"filled_shells": {"Pd 4d": {"electrons_per_atom": 9.7, "centre_eV": -2.91, "lower_mark_eV": -3.5, "upper_mark_eV": -2.2}}, "states_at_the_fermi_level_per_eV_per_atom": 0.4, "mean_states_per_eV_per_atom_in_ranges_from_the_fermi_level": {"−1.5 to 0 eV": 0.34, "−0.3 to 0 eV": 0.35, "0 to 0.3 eV": 0.46, "0 to 1.5 eV": 0.54}, "shares_at_the_fermi_level_percent": {"Sr 4d": 32, "Pd 4d": 10, "the rest": 58}, "states_at_the_fermi_level_per_eV_per_atom_of_its_element": {"Sr 4d": 0.48, "Pd 4d": 0.11}}, "structure": {"cell": {"a": 4.403, "b": 7.921, "c": 14.859}, "sites": [["Sr", "2a", 0, 0, 0], ["Sr", "4j", 0.5, 0, 0.3812], ["Mg", "8l", 0, 0.3069, 0.3248], ["Pd", "4h", 0, 0.1798, 0.5], ["Pd", "4i", 0, 0, 0.2222]], "relaxed_in": "r²SCAN", "starting_structure": "a calculated one from the Alexandria database"}, "ground_state": {"method": "r²SCAN", "program": "our DFT code", "energy_above_hull_meV_per_atom": 38, "magnetic_order": "none"}, "notes_on_the_results": {"notes": ["Within 1.5 eV of the Fermi level the density of states, per eV and atom and averaged over about 0.1 eV, is highest (0.74) at +1.40 eV. Within 1.5 eV of the Fermi level it is lowest (0.26) at −0.70 eV.", "The rest of the states lies in shells that aren't named, such as most elements' outer s, or in no orbital, as between the atoms. At the Fermi level it is so large that the named shells are a poor description. Most metals' empty p shells aren't projected on, so their neighbours' counts and shares take in part of that weight."]}, "run_times": {"this_property": ["Our DFT code, r²SCAN single point with density of states, 2 runs (11 atoms, 9×9×9 k-mesh, 16×16×16 k-mesh for the density of states): 79 to 81 s each on 16 vCPUs (AMD EPYC).", "Of these, the runs added for the analysis of the shells (methods run: r²SCAN) used 22 vCPU-minutes.", "Of these, the runs added for the analysis of the Fermi level (methods run: r²SCAN) used 21 vCPU-minutes.", "A calculation may also rest on runs that weren't added for it."]}}